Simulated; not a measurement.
{"formula": "SrGeO3", "space_group": "Pm-3m", "property": "electronic permittivity and Born charges", "method": {"name": "HSE06 perturbation theory, with the ions held, on the structure from r²SCAN", "program": "dft", "known_error": "In our tests of HSE06 on 19 crystals without moments, the electronic permittivity was typically 2% from the measured one, and at worst 35% too low."}, "notes": ["The indices and the reflectance, at normal incidence, hold well below the gap and above the vibrations, and the polarisability is by Clausius and Mossotti's relation.", "Tensors have x along a and y in the plane of a and b, and a Born tensor is that of the atom at its site's listed position, with a row for each direction of the field.", "The structure's stability wasn't tested in HSE06.", "The remaining notes are on the crystal's structure and ground state.", "The measured crystal that matches it was made under high pressure, and may be only metastable at normal pressure.", "A real form can lie above another if it is made at high pressure or temperature. DFT can also misrank two forms, as r²SCAN puts rutile above anatase, and hcp Co above bcc."], "caution": "Some of these results are doubtful; see the notes after them.", "structure": {"cell": {"a": 3.803}, "sites": [["Sr", "1a", 0, 0, 0], ["Ge", "1b", 0.5, 0.5, 0.5], ["O", "3c", 0, 0.5, 0.5]], "relaxed_in": "r²SCAN", "starting_structure": "a measured one from the Crystallography Open Database"}, "values": {"electronic_permittivity": 4.0, "refractive_index": 2.0, "principal_refractive_indices": [2.001, 2.001, 2.001], "birefringence": 0.0, "reflectance_below_the_gap": 0.111, "electronic_polarisability_Å3_per_formula_unit": 6.57, "electronic_permittivity_tensor": [[4.0, 0, 0], [0, 4.0, 0], [0, 0, 4.0]], "born_charges_e": [{"site": "Sr", "mean": 2.57}, {"site": "Ge", "mean": 4.56}, {"site": "O", "mean": -2.38, "tensor": [[-3.56, 0, 0], [0, -1.79, 0], [0, 0, -1.79]]}]}, "ground_state": {"method": "r²SCAN", "program": "dft", "energy_above_hull_meV_per_atom": 84, "magnetic_order": "none"}, "notes_on_the_results": {"notes": ["Where the gap without exact exchange is narrow or closed, as it is here, HSE06's electronic permittivity can be far off.", "The remaining notes are on the crystal's structure and ground state.", "The crystal lies 84 meV per atom above another structure of this formula, a measured one (COD 1530475) in space group P-1.", "At its size, the gap in r²SCAN is typically 20 to 40% too narrow, by our tests, and can be under half the real one."]}, "run_times": {"this_property": ["HSE06 single point (5 atoms, 5×5×5 k-mesh): 4 s on 16 vCPUs (AMD EPYC).", "HSE06 DFPT permittivity and Born charges with their ground state (5 atoms, 5×5×5 k-mesh, 6×6×6 k-mesh for the field's response in a reduced basis, 4×4×4 k-mesh for the exact exchange in that response): 48 s on 16 vCPUs (AMD EPYC).", "Together these used 14 vCPU-minutes."]}}